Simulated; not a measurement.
{"formula": "Y12Fe6Ga", "space_group": "Im-3", "property": "magnetic moments under pressure", "method": {"name": "r²SCAN, from cells of slightly less and more volume with the shape and atoms relaxed, at 0 K", "program": "dft", "known_error": "In our tests of r²SCAN on three strongly magnetic metals, the net moment's fall with pressure was within 12% of the measured one in two of them, but three times too small in YFe₂, and in 29 crystals whose d ln m/d ln V was 1 or more, another meta-GGA found no magnetic order in half, and typically differed by a factor of two in the rest."}, "notes": ["The remaining notes are on the crystal's structure and ground state.", "r²SCAN puts the magnetic metals Cr, Fe and Co too low in energy beside many of their compounds, so one that has been made can seem unstable, most of all where that element is among its competing phases.", "r²SCAN can give a metal moments that are too large, or that the real one lacks, and can choose the wrong order."], "structure": {"cell": {"a": 9.782}, "sites": [["Y", "24g", 0, 0.1925, 0.2941], ["Fe", "12e", 0.112, 0, 0.5], ["Ga", "2a", 0, 0, 0]], "relaxed_in": "r²SCAN", "starting_structure": "a calculated one from the Alexandria database"}, "values": {"log_moment_slope_with_log_volume": 0.82, "hydrostatic_bulk_modulus_GPa": 53.7}, "ground_state": {"method": "r²SCAN", "program": "dft", "energy_above_hull_meV_per_atom": 101, "magnetic_order": "ferromagnetic"}, "notes_on_the_results": {"notes": ["With 2% less and more volume (steps of 0.02 in ln V), and the shape and atoms relaxed, in the same magnetic order, the pressure changes by +1.12 and −1.03 GPa, which is a bulk modulus of 53.7 GPa.", "The integral of the spin density's size, which is 1.10 μB per atom, changes by −1.66% when squeezed and by +1.63% when stretched, so d ln m/d ln V is 0.82. The net moment changes by −0.124 and +0.123 μB per formula unit."]}, "run_times": {"this_property": ["r²SCAN relaxation in a fixed cell, 3 runs (19 atoms, 6×6×6 k-mesh, spin-polarised): from 27 s (1 step) to 36 s (4 steps) on 16 vCPUs, summing to 92 s."]}}